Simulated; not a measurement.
{"material": "amorphous SiO₂/largely crystalline HfO₂ with an oxide layer of 75% Sr and 25% Sc", "family": "dipole layers between amorphous silica and largely crystalline hafnia", "design": {"dopant": "Sc", "codopant": "Sr", "share": 75}, "added_cations_1e14_per_cm2": {"Sc": 1.81, "Sr": 5.44}, "method": "Learned potentials made this structure. NEP89 quenched the two films, and PET-MAD relaxed them, and then, with every mass set to 25 u, melted the middle of the stack at 5000 K, held it at 3200 K for 4.5 ps, cooled it to 1400 K in 9 ps and then to 100 K, and relaxed it. r²SCAN at 500 eV (PAW, Γ point, dipole correction) then relaxed it for up to 12 steps, towards 0.12 eV/Å. Atoms tagged 0 stayed where the potentials put them, and those tagged 2 moved as one body. The undoped stacks' and crystalline oxides' values were calculated beforehand in the DFT code, with the same PAW files. A threshold shift is the vacuum step of a blank, which is the same stack with a layer of HfO₂, less this stack's.", "check_against_measurements": "This method missed its check: for six elements, differences between mean shifts were 0.32 V off, where 0.25 was allowed and predicting no change gives 0.44. That supports a large change's direction, and not its size. The other quantities are unchecked. Measured with Sc alone, in other stacks: −0.05 V for a whole film of its oxide, with fixed charge taken out (Adachi et al., ECS Transactions 11(4), 157, 2007). Measured with Sr alone, in other stacks: the most negative of five caps of unknown dose (Kirsch et al., Applied Physics Letters, 2008), whose shifts were 0.25 to 0.6 V in size (Sivasubramani et al., VLSI Symposium 2007).", "limits": "There is no silicon channel, gate metal or fixed charge, and the layer was put at the interface by hand. The potentials have no explicit long-range electrostatics. PET-MAD's energies favour large dipoles more than r²SCAN's do, so it probably exaggerates differences between layers. The slab's free faces can set its gap. The melt's height is fixed by an assumed volume for each oxide, which the added thickness mostly repeats.", "note": "This is one small glass. Its step scatters from glass to glass by 0.6 to 1.2 V, depending on the layer, so only the mean of many is a prediction. A state's shares are as the DFT code divides it among the atoms, and another division would give other shares.", "zero_of_the_shifts": "The blank only adds HfO₂ to HfO₂, which should shift nothing, yet its vacuum step lies 0.26 ± 0.05 V from that of the stack with no layer, for an unknown cause. So the zero of these shifts is unsure by about that much, and those from the blank were mostly more negative than the measured ones.", "threshold_shift_of_all_cells_V": {"mean": -0.955, "standard_error": 0.077, "cells": 127, "mean_from_the_stack_with_no_layer": -0.691}, "r2SCAN": {"vacuum_step_hafnia_less_silica_eV": -1.421, "slab_gap_eV": 4.078, "highest_filled_state_shares": {"O": 0.95, "Si": 0.0, "Hf": 0.03, "Sc": 0.01, "Sr": 0.01}, "lowest_empty_state_shares": {"O": 0.41, "Si": 0.0, "Hf": 0.59, "Sc": 0.0, "Sr": 0.0}, "threshold_shift_V": -0.42, "largest_force_left_eV_per_angstrom": 0.207, "dopants": {"Sc": {"effective_coordination_number": 4.9, "oxygen_bond_angstrom": 2.072, "share_of_its_oxygens_on_Si": 0.6, "share_of_its_oxygens_on_Hf": 0.4}, "Sr": {"effective_coordination_number": 5.31, "oxygen_bond_angstrom": 2.576, "share_of_its_oxygens_on_Si": 0.59, "share_of_its_oxygens_on_Hf": 0.48}}, "Si_O_Si_bridges": 40, "oxygens_on_one_Si": 16, "O_O_bonds": 0}, "structure_from_the_learned_potentials": {"cell_angstrom": [10.5, 10.5, 29.0], "elements": "O Si O Si O O Si Si O Si O Si O O O O Si O O O O Si Si O O O Si O O O O O Si O O O O Si O O O O Si O O Si Si Si O O O Si O O Si O O O O O O Si Si O O O O O Si Si Si Si O Hf O O Hf O O O Hf Hf O O O Hf O Hf O Hf O O Hf O O O O Hf O O O O O Hf Hf O O Hf Hf O O Hf Hf O Hf O O Hf O O O O O O O O Hf O Hf O Hf O O O O O O Hf O O O Hf Hf Hf Sc O Sr O O O O Sr O O Sr Sr O Sr Sc O Sr", "tags": "00111000011111000101011110011001010101110110101111110011011000000000001111222222211212111121222212111111212122222222212111122221112212121111211111111111111111111", "positions_angstrom": [[10.264, 2.8, 5.399], [2.263, 7.018, 6.943], [2.084, 3.777, 17.456], [6.472, 7.23, 13.631], [2.974, 2.635, 14.679], [3.798, 2.827, 8.188], [10.419, 5.594, 7.439], [8.931, 3.667, 5.908], [3.517, 6.931, 5.94], [3.415, 4.8, 11.565], [4.968, 1.659, 10.14], [3.503, 2.25, 9.698], [9.364, 2.719, 10.049], [7.7, 8.059, 14.353], [2.628, 7.058, 8.524], [5.298, 7.05, 7.764], [6.586, 6.3, 8.356], [7.057, 6.178, 12.477], [7.691, 7.498, 8.421], [9.1, 6.417, 10.558], [1.378, 5.684, 6.76], [9.524, 0.105, 16.767], [1.154, 9.193, 15.089], [0.224, 0.051, 11.086], [3.999, 8.28, 10.608], [4.754, 1.205, 6.247], [3.985, 2.627, 6.584], [7.372, 1.356, 9.64], [0.479, 10.332, 16.125], [5.816, 10.239, 8.217], [1.142, 0.468, 6.029], [1.192, 2.43, 12.731], [9.658, 3.0, 8.469], [6.013, 9.891, 10.851], [2.437, 2.69, 6.035], [2.621, 4.601, 12.955], [10.167, 6.987, 8.215], [6.498, 5.176, 11.333], [0.836, 4.292, 14.753], [2.645, 6.087, 10.931], [7.506, 3.908, 5.121], [1.377, 8.319, 10.457], [6.01, 0.492, 9.656], [3.308, 9.922, 7.339], [9.574, 0.961, 18.181], [5.055, 7.336, 6.177], [0.413, 9.525, 9.871], [9.05, 7.416, 9.332], [6.267, 5.785, 9.857], [7.976, 1.481, 12.218], [9.397, 8.953, 9.705], [1.818, 3.422, 13.845], [1.452, 8.335, 6.435], [1.031, 9.946, 8.436], [2.703, 7.485, 10.079], [2.443, 1.177, 10.152], [5.306, 8.948, 5.953], [3.134, 3.608, 10.538], [4.99, 4.806, 11.886], [5.923, 6.235, 5.311], [10.247, 4.506, 8.621], [1.723, 9.815, 7.014], [6.281, 4.722, 5.883], [6.855, 5.044, 7.372], [4.933, 3.802, 5.955], [8.547, 2.899, 7.29], [9.44, 5.187, 6.218], [0.447, 2.175, 7.884], [0.943, 2.064, 6.314], [4.836, 10.209, 6.912], [4.778, 9.215, 11.71], [7.964, 2.275, 10.859], [0.364, 0.026, 20.261], [8.922, 7.372, 16.008], [0.662, 6.426, 23.815], [0.657, 8.868, 23.877], [9.412, 2.48, 23.454], [2.408, 6.475, 21.856], [4.157, 6.425, 23.814], [2.409, 1.227, 21.872], [2.408, 7.721, 23.446], [2.33, 4.338, 19.326], [1.078, 9.918, 13.639], [9.408, 9.2, 22.064], [4.186, 0.208, 20.228], [5.911, 2.48, 23.454], [2.775, 1.113, 17.766], [6.047, 0.929, 19.644], [9.022, 9.122, 17.357], [9.462, 5.993, 19.551], [5.905, 6.479, 21.856], [2.52, 8.561, 15.631], [0.661, 5.062, 22.338], [2.409, 3.945, 22.057], [7.66, 8.868, 23.879], [0.659, 3.624, 23.873], [7.782, 10.353, 20.272], [9.409, 7.723, 23.447], [4.393, 7.843, 19.725], [2.415, 6.23, 18.442], [2.254, 9.284, 18.88], [6.153, 5.882, 18.112], [7.426, 2.477, 19.842], [2.272, 0.678, 19.603], [4.159, 10.314, 22.355], [0.794, 5.273, 20.277], [9.412, 6.475, 21.86], [9.329, 9.269, 19.455], [7.66, 10.316, 22.357], [5.91, 3.95, 22.059], [7.66, 1.182, 23.832], [2.41, 2.477, 23.455], [0.659, 10.314, 22.355], [9.413, 3.946, 22.055], [7.662, 5.062, 22.336], [0.662, 1.18, 23.831], [4.157, 8.866, 23.875], [9.617, 2.173, 19.838], [4.16, 1.18, 23.83], [7.201, 3.486, 17.304], [4.234, 4.764, 20.116], [1.2, 2.52, 19.786], [6.563, 3.142, 14.821], [5.91, 9.204, 22.067], [7.663, 3.624, 23.869], [5.91, 1.231, 21.872], [5.908, 7.722, 23.446], [9.653, 6.333, 17.604], [6.357, 4.79, 15.822], [8.505, 0.788, 15.73], [4.159, 5.061, 22.338], [2.408, 9.2, 22.064], [7.498, 5.25, 20.244], [9.41, 1.226, 21.874], [0.031, 7.941, 15.07], [7.657, 6.427, 23.81], [9.524, 3.941, 19.019], [3.588, 2.56, 16.632], [0.154, 7.787, 19.798], [4.981, 2.459, 18.644], [4.158, 3.623, 23.871], [6.242, 3.977, 19.009], [2.332, 7.588, 19.815], [6.129, 6.946, 19.78], [6.747, 1.628, 16.44], [7.321, 3.777, 11.182], [4.089, 9.618, 17.171], [8.228, 5.596, 15.543], [6.357, 0.176, 17.876], [4.921, 1.19, 15.811], [5.614, 6.394, 14.724], [2.613, 5.959, 16.001], [4.515, 4.346, 16.517], [3.856, 10.363, 12.369], [9.776, 3.943, 16.58], [0.011, 4.754, 11.272], [5.509, 8.3, 12.84], [5.223, 1.875, 13.362], [1.865, 0.617, 12.068], [7.983, 7.729, 19.602], [9.108, 10.029, 12.99]]}, "structure_after_r2SCAN": {"cell_angstrom": [10.5, 10.5, 29.0], "elements": "O Si O Si O O Si Si O Si O Si O O O O Si O O O O Si Si O O O Si O O O O O Si O O O O Si O O O O Si O O Si Si Si O O O Si O O Si O O O O O O Si Si O O O O O Si Si Si Si O Hf O O Hf O O O Hf Hf O O O Hf O Hf O Hf O O Hf O O O O Hf O O O O O Hf Hf O O Hf Hf O O Hf Hf O Hf O O Hf O O O O O O O O Hf O Hf O Hf O O O O O O Hf O O O Hf Hf Hf Sc O Sr O O O O Sr O O Sr Sr O Sr Sc O Sr", "tags": "00111000011111000101011110011001010101110110101111110011011000000000001111222222211212111121222212111111212122222222212111122221112212121111211111111111111111111", "positions_angstrom": [[10.264, 2.8, 5.399], [2.263, 7.018, 6.943], [2.271, 3.576, 16.91], [6.438, 7.228, 13.503], [2.599, 2.237, 14.226], [3.798, 2.827, 8.188], [10.419, 5.594, 7.439], [8.931, 3.667, 5.908], [3.517, 6.931, 5.94], [3.492, 4.802, 11.523], [5.037, 1.697, 10.132], [3.552, 2.261, 9.676], [9.381, 2.694, 10.038], [7.672, 8.067, 14.173], [2.628, 7.058, 8.524], [5.298, 7.05, 7.764], [6.586, 6.3, 8.356], [7.072, 6.158, 12.394], [7.691, 7.498, 8.421], [8.995, 6.342, 10.531], [1.378, 5.684, 6.76], [9.696, -0.076, 16.278], [1.259, 9.008, 14.643], [0.228, 0.135, 10.947], [4.025, 8.409, 10.447], [4.754, 1.205, 6.247], [3.985, 2.627, 6.584], [7.401, 1.353, 9.51], [0.691, 10.089, 15.781], [5.816, 10.239, 8.217], [1.142, 0.468, 6.029], [1.034, 2.612, 12.219], [9.658, 3.0, 8.469], [6.073, 9.933, 10.847], [2.437, 2.69, 6.035], [2.812, 4.518, 12.962], [10.167, 6.987, 8.215], [6.513, 5.144, 11.266], [0.677, 4.278, 14.25], [2.873, 6.171, 10.976], [7.506, 3.908, 5.121], [1.403, 8.319, 10.468], [6.04, 0.5, 9.622], [3.308, 9.922, 7.339], [9.737, 0.905, 17.58], [5.055, 7.336, 6.177], [0.425, 9.498, 9.852], [9.049, 7.366, 9.335], [6.204, 5.752, 9.823], [7.941, 1.419, 12.088], [9.413, 8.882, 9.796], [1.715, 3.362, 13.457], [1.452, 8.335, 6.435], [1.031, 9.946, 8.436], [2.743, 7.515, 10.063], [2.531, 1.136, 10.048], [5.306, 8.948, 5.953], [3.214, 3.603, 10.521], [5.07, 4.693, 11.875], [5.923, 6.235, 5.311], [10.247, 4.506, 8.621], [1.723, 9.815, 7.014], [6.281, 4.722, 5.883], [6.855, 5.044, 7.372], [4.933, 3.802, 5.955], [8.547, 2.899, 7.29], [9.44, 5.187, 6.218], [0.447, 2.175, 7.884], [0.943, 2.064, 6.314], [4.836, 10.209, 6.912], [4.771, 9.258, 11.621], [7.987, 2.228, 10.747], [0.587, -0.193, 19.661], [9.044, 7.212, 15.568], [0.908, 6.208, 23.24], [0.902, 8.65, 23.302], [9.657, 2.262, 22.879], [2.653, 6.258, 21.281], [4.403, 6.207, 23.238], [2.654, 1.01, 21.297], [2.653, 7.504, 22.87], [2.597, 4.101, 18.769], [1.125, 9.847, 13.281], [9.654, 8.982, 21.488], [4.424, -0.078, 19.678], [6.156, 2.262, 22.879], [3.05, 0.855, 17.201], [6.245, 0.689, 19.072], [9.166, 8.963, 16.898], [9.692, 5.758, 19.03], [6.151, 6.262, 21.281], [2.63, 8.319, 15.079], [0.906, 4.845, 21.763], [2.654, 3.728, 21.482], [7.905, 8.65, 23.303], [0.905, 3.407, 23.298], [8.001, 10.122, 19.698], [9.654, 7.506, 22.872], [4.633, 7.621, 19.152], [2.678, 5.994, 17.875], [2.5, 9.041, 18.3], [6.321, 5.56, 17.526], [7.668, 2.22, 19.332], [2.53, 0.427, 19.026], [4.404, 10.097, 21.779], [1.057, 5.036, 19.702], [9.657, 6.258, 21.284], [9.542, 9.001, 18.963], [7.906, 10.098, 21.782], [6.156, 3.733, 21.484], [7.906, 0.965, 23.256], [2.655, 2.26, 22.88], [0.904, 10.097, 21.78], [9.658, 3.728, 21.48], [7.908, 4.844, 21.761], [0.908, 0.963, 23.256], [4.403, 8.648, 23.3], [9.86, 1.958, 19.298], [4.406, 0.962, 23.255], [7.294, 3.228, 16.829], [4.523, 4.668, 19.582], [1.46, 2.29, 19.208], [6.887, 3.051, 14.354], [6.156, 8.986, 21.492], [7.908, 3.407, 23.294], [6.155, 1.014, 21.297], [6.154, 7.504, 22.87], [9.788, 6.116, 17.087], [6.49, 4.644, 15.456], [8.726, 0.537, 15.152], [4.404, 4.844, 21.763], [2.654, 8.983, 21.489], [7.734, 5.025, 19.692], [9.655, 1.009, 21.298], [0.082, 7.809, 14.549], [7.903, 6.21, 23.234], [9.736, 3.735, 18.506], [3.606, 2.312, 15.957], [0.393, 7.54, 19.243], [5.093, 2.284, 18.361], [4.404, 3.405, 23.296], [6.459, 3.696, 18.61], [2.57, 7.353, 19.237], [6.313, 6.673, 19.199], [6.939, 1.466, 15.774], [7.374, 3.757, 11.138], [4.318, 9.404, 16.473], [8.345, 5.467, 14.976], [6.5, 0.051, 17.254], [5.066, 1.1, 15.158], [5.614, 6.4, 14.619], [2.859, 5.82, 15.413], [4.589, 4.015, 15.659], [3.88, 10.421, 12.269], [9.807, 3.727, 16.121], [-0.67, 4.654, 11.915], [5.438, 8.254, 12.719], [5.408, 1.974, 12.826], [1.876, 0.704, 11.922], [8.18, 7.471, 19.05], [9.115, 9.885, 12.694]]}, "run_times": ["melt and quench of 2 cells with the learned potential PET-MAD, 64 runs (161 atoms): 1,983 to 5,101 s each on 4 vCPUs (AMD EPYC, Intel Xeon).", "r²SCAN relaxation, 127 runs (161 atoms): 94 to 748 s each on 16 vCPUs (AMD EPYC, Intel Xeon).", "HSE06 single point, 4 runs (161 atoms): 388 to 964 s each on 16 vCPUs (AMD EPYC, Intel Xeon)."]}